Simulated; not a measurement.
{"formula": "SbNSe", "space_group": "P2_1/c", "property": "electric field gradients and quadrupole couplings", "method": {"name": "r²SCAN+rVV10", "program": "dft", "known_error": "In our tests on 74 crystals, 83 quadrupole couplings of various elements lay typically 10% from the measured ones, and within 25% four times in five, though small ones can be far off."}, "notes": ["The gradients are for atoms at rest. Vzz is the tensor's principal value of largest size. A coupling is the size of eQVzz/h, for the isotope's tabulated quadrupole moment Q (Stone, IAEA, INDC(NDS)-0833, 2021).", "Spin–orbit coupling is left out, which can move the gradients at and beside Sb. In our tests it moved some heavy elements' by next to nothing, and Bi's in Bi₂Se₃ by over half.", "The remaining notes are on the crystal's structure and ground state.", "The gap in r²SCAN+rVV10 is typically 20 to 30% too narrow, by our tests.", "With spin–orbit coupling a gap in r²SCAN+rVV10 is usually too narrow, so it needn't be nearer the real one than the gap without."], "structure": {"cell": {"a": 8.818, "b": 5.057, "c": 8.945, "beta": 93.72}, "sites": [["Sb", "4e", 0.0904, 0.1725, 0.1017], ["N", "4e", 0.4762, -0.0183, 0.054], ["Se", "4e", 0.1656, 0.6867, 0.8058]], "relaxed_in": "r²SCAN+rVV10", "starting_structure": "a calculated one from the Alexandria database"}, "values": {"sites": {"Sb": {"Vzz_1e21_V_per_m2": -27.2, "asymmetry": 0.63, "Vzz_axis": "at 67° to its shortest bond (to Se)", "isotope": "121Sb", "quadrupole_coupling_size_MHz": 357, "highest_NQR_line_MHz": 101}, "N": {"Vzz_1e21_V_per_m2": -11.4, "asymmetry": 0.01, "isotope": "14N", "quadrupole_coupling_size_MHz": 5.65, "highest_NQR_line_MHz": 4.25}, "Se": {"Vzz_1e21_V_per_m2": -32.2, "asymmetry": 0.62}}}, "ground_state": {"method": "r²SCAN+rVV10", "program": "dft", "energy_above_hull_meV_per_atom": 95, "magnetic_order": "none"}, "notes_on_the_results": {"notes": ["By Löwdin's projections, Sb's p orbital along the axis of Vzz holds 1.12 electrons, and the two across it 0.82 each on average. These counts move charge from anions to cations, so they compare only between sites with like neighbours, and to about 0.03 electron. In our tests such counts followed large changes of a gradient, but not always those of about 10%."]}, "run_times": {"this_property": ["r²SCAN+rVV10 single point with electric field gradients (12 atoms, 90 k-points): 14 s on 16 vCPUs (AMD EPYC).", "r²SCAN+rVV10 single point (12 atoms, 90 k-points): 13 s on 16 vCPUs (AMD EPYC).", "Together these used 7.2 vCPU-minutes."]}}